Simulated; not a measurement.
{"series": "The ions of HfCl₄₋ₙ(NEtMe)ₙ, in the gas", "what_changes": "the number of Cl ligands that NEtMe replaces, n", "about": "These values are gathered from the members' own records, and the series may have further members that aren't given here. A pair of members is compared in the methods that have both. The methods disagree on it if two put it in opposite orders, each by more than any stated margin, and it's otherwise too close to tell if one is within that margin. Signs are counted likewise. A percentage is null where the mean size is within the margin. Agreement between methods doesn't show that they're right.", "quantities": [{"quantity": "the vertical ionisation energy, in eV", "methods_and_checks": ["Single points in PySCF, in a triple-zeta basis with diffuse functions (quadruple zeta for CCSD(T)), on ωB97X-D3(BJ) structures, with a shared spin–orbit shift and, unless the value is vertical, zero-point energy. A member may never have been made. The check that follows covers only the members that are marked as within it. On 24 measured vertical ionisation energies of transition metals' compounds (d⁰ and d¹⁰ halides and oxides, metallocenes and two carbonyls), ωB97M-V is off by a mean of 0.22 eV (2.3%), which passes the limit of 5% that was set beforehand, as do its trends."], "members": [{"member": "HfCl4", "ωB97M-V": 11.99, "PBE0-D3(BJ)": 11.47, "r²SCAN-D4": 11.15, "B2GP-PLYP-D3(BJ)": 11.83, "CCSD(T)": 12.06}, {"member": "HfCl3(NEtMe)", "ωB97M-V": 9.04, "PBE0-D3(BJ)": 8.87, "r²SCAN-D4": 8.74, "B2GP-PLYP-D3(BJ)": 9.08}, {"member": "Hf(NEtMe)4", "ωB97M-V": 7.4, "PBE0-D3(BJ)": 6.93, "r²SCAN-D4": 6.58, "B2GP-PLYP-D3(BJ)": 7.35}], "agreement": {"margin": 0.05, "all methods": {"on_each_member's_sign": {"agree": 3, "disagree": 0}, "on_each_pair's_order": {"agree": 3, "disagree": 0}}, "PBE0-D3(BJ) against ωB97M-V": {"on_each_member's_sign": {"agree": 3, "disagree": 0}, "on_each_pair's_order": {"agree": 3, "disagree": 0}, "mean_difference": -0.387, "mean_absolute_difference_as_percent_of_the_mean_size": 4.1, "mean_absolute_difference_in_changes_between_members_as_percent_of_their_mean_size": 7.6}, "r²SCAN-D4 against ωB97M-V": {"on_each_member's_sign": {"agree": 3, "disagree": 0}, "on_each_pair's_order": {"agree": 3, "disagree": 0}, "mean_difference": -0.653, "mean_absolute_difference_as_percent_of_the_mean_size": 6.9, "mean_absolute_difference_in_changes_between_members_as_percent_of_their_mean_size": 11.8}, "B2GP-PLYP-D3(BJ) against ωB97M-V": {"on_each_member's_sign": {"agree": 3, "disagree": 0}, "on_each_pair's_order": {"agree": 3, "disagree": 0}, "mean_difference": -0.0567, "mean_absolute_difference_as_percent_of_the_mean_size": 0.9, "mean_absolute_difference_in_changes_between_members_as_percent_of_their_mean_size": 4.4}}}, {"quantity": "the adiabatic ionisation energy, in eV", "methods_and_checks": ["Single points in PySCF, in a triple-zeta basis with diffuse functions (quadruple zeta for CCSD(T)), on ωB97X-D3(BJ) structures, with a shared spin–orbit shift and, unless the value is vertical, zero-point energy. A member may never have been made. Each ion has the lowest form that any start reached. Other isomers weren't searched for, and may lie lower. The check that follows covers only the members that are marked as within it. On 23 measured adiabatic ionisation energies of transition metals' compounds (small oxides, carbonyls, Cp compounds and three monofluorides), ωB97M-V is off by a mean of 0.22 eV (2.9%), which passes the limit of 5% that was set beforehand, as do its trends."], "members": [{"member": "HfCl4", "ωB97M-V": 11.42, "PBE0-D3(BJ)": 11.23, "r²SCAN-D4": 11.2, "B2GP-PLYP-D3(BJ)": 11.41, "CCSD(T)": 11.51}, {"member": "HfCl3(NEtMe)", "ωB97M-V": 8.44, "PBE0-D3(BJ)": 8.31, "r²SCAN-D4": 8.24, "B2GP-PLYP-D3(BJ)": 8.49}, {"member": "Hf(NEtMe)4", "ωB97M-V": 6.86, "PBE0-D3(BJ)": 6.66, "r²SCAN-D4": 6.5, "B2GP-PLYP-D3(BJ)": 6.81}], "agreement": {"margin": 0.05, "all methods": {"on_each_member's_sign": {"agree": 3, "disagree": 0}, "on_each_pair's_order": {"agree": 3, "disagree": 0}}, "PBE0-D3(BJ) against ωB97M-V": {"on_each_member's_sign": {"agree": 3, "disagree": 0}, "on_each_pair's_order": {"agree": 3, "disagree": 0}, "mean_difference": -0.173, "mean_absolute_difference_as_percent_of_the_mean_size": 1.9, "mean_absolute_difference_in_changes_between_members_as_percent_of_their_mean_size": 1.5}, "r²SCAN-D4 against ωB97M-V": {"on_each_member's_sign": {"agree": 3, "disagree": 0}, "on_each_pair's_order": {"agree": 3, "disagree": 0}, "mean_difference": -0.26, "mean_absolute_difference_as_percent_of_the_mean_size": 2.9, "mean_absolute_difference_in_changes_between_members_as_percent_of_their_mean_size": 3.5}, "B2GP-PLYP-D3(BJ) against ωB97M-V": {"on_each_member's_sign": {"agree": 3, "disagree": 0}, "on_each_pair's_order": {"agree": 3, "disagree": 0}, "mean_difference": -0.00333, "mean_absolute_difference_as_percent_of_the_mean_size": 0.4, "mean_absolute_difference_in_changes_between_members_as_percent_of_their_mean_size": 2.2}}}, {"quantity": "the adiabatic electron affinity, in eV", "methods_and_checks": ["Single points in PySCF, in a triple-zeta basis with diffuse functions (quadruple zeta for CCSD(T)), on ωB97X-D3(BJ) structures, with a shared spin–orbit shift and, unless the value is vertical, zero-point energy. A member may never have been made. Each ion has the lowest form that any start reached. Other isomers weren't searched for, and may lie lower. The check that follows covers only the members that are marked as within it. On 36 measured adiabatic electron affinities of transition metals' compounds (mostly oxides and carbonyls, with only two halides), ωB97M-V is off by a mean of 0.20 eV (9.8%), which passes the limit of 12% that was set beforehand, as do its trends."], "members": [{"member": "HfCl4", "ωB97M-V": 1.18, "PBE0-D3(BJ)": 1.12, "r²SCAN-D4": 1.12, "B2GP-PLYP-D3(BJ)": 1.07, "CCSD(T)": 1.14}, {"member": "HfCl3(NEtMe)", "ωB97M-V": 0.6, "PBE0-D3(BJ)": 0.59, "r²SCAN-D4": 0.61, "B2GP-PLYP-D3(BJ)": 0.49}, {"member": "Hf(NEtMe)4", "note": "In ωB97M-V the anion lies above the neutral and a free electron, so it's at best metastable. Hf(NEtMe)4⁻ holds its electron so weakly that more diffuse functions might bind it markedly more.", "ωB97M-V": -0.73, "PBE0-D3(BJ)": -0.66, "r²SCAN-D4": -0.57, "B2GP-PLYP-D3(BJ)": -0.84}], "agreement": {"margin": 0.05, "all methods": {"on_each_member's_sign": {"agree": 3, "disagree": 0}, "on_each_pair's_order": {"agree": 3, "disagree": 0}}, "PBE0-D3(BJ) against ωB97M-V": {"on_each_member's_sign": {"agree": 3, "disagree": 0}, "on_each_pair's_order": {"agree": 3, "disagree": 0}, "mean_difference": 0.0, "mean_absolute_difference_as_percent_of_the_mean_size": 5.6, "mean_absolute_difference_in_changes_between_members_as_percent_of_their_mean_size": 6.8}, "r²SCAN-D4 against ωB97M-V": {"on_each_member's_sign": {"agree": 3, "disagree": 0}, "on_each_pair's_order": {"agree": 3, "disagree": 0}, "mean_difference": 0.0367, "mean_absolute_difference_as_percent_of_the_mean_size": 9.2, "mean_absolute_difference_in_changes_between_members_as_percent_of_their_mean_size": 11.5}, "B2GP-PLYP-D3(BJ) against ωB97M-V": {"on_each_member's_sign": {"agree": 3, "disagree": 0}, "on_each_pair's_order": {"agree": 3, "disagree": 0}, "mean_difference": -0.11, "mean_absolute_difference_as_percent_of_the_mean_size": 13.1, "mean_absolute_difference_in_changes_between_members_as_percent_of_their_mean_size": 0.0}}}, {"quantity": "the peak of the total cross section for ionisation by electrons, in Å²", "methods_and_checks": ["The binary-encounter-Bethe (BEB) model, on PySCF's Hartree–Fock orbitals with its threshold moved to DFT's ionisation energy, or on G₀W₀'s levels from ωB97X-D3(BJ). Both have core potentials beyond Ne. On 1 measured peak cross section of a transition metal's compound, BEB on Hartree–Fock's levels is off by 0.30 Å² (2.0%), but that is too few to judge."], "members": [{"member": "HfCl4", "BEB on Hartree–Fock's levels": 15.4, "BEB on G₀W₀'s levels": 17.0}, {"member": "HfCl3(NEtMe)", "BEB on Hartree–Fock's levels": 22.2, "BEB on G₀W₀'s levels": 25.2}, {"member": "Hf(NEtMe)4", "BEB on Hartree–Fock's levels": 45.9, "BEB on G₀W₀'s levels": 52.8}], "agreement": {"BEB on G₀W₀'s levels against BEB on Hartree–Fock's levels": {"on_each_member's_sign": {"agree": 3, "disagree": 0}, "on_each_pair's_order": {"agree": 3, "disagree": 0}, "mean_difference": 3.83, "mean_absolute_difference_as_percent_of_the_mean_size": 13.8, "mean_absolute_difference_in_changes_between_members_as_percent_of_their_mean_size": 17.4}}}, {"quantity": "the mean static electronic polarisability, in Å³", "methods_and_checks": ["ωB97M-V without its VV10 term, in PySCF, with all electrons in x2c-TZVPPall and diffuse functions. The polarisability is the electronic part alone, from the dipole in small static fields. The check that follows covers only the members that are marked as within it. On 16 measured polarisabilities (of hydrides, halides, three metallocenes and OsO4), ωB97M-V is off by a mean of 0.31 Å³ (3.6%), which passes the limit of 6% that was set beforehand, as do its trends."], "members": [{"member": "HfCl4", "ωB97M-V": 13.9}, {"member": "HfCl3(NEtMe)", "ωB97M-V": 18.9}, {"member": "Hf(NEtMe)4", "ωB97M-V": 34.1}]}]}